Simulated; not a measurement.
{"formula": "Mg2Pt5Si", "space_group": "Pbam", "property": "band gap", "method": {"name": "HSE06, without phonons or spin–orbit coupling, but for the values that name the coupling", "program": "dft", "known_error": "In our tests HSE06 closed several narrow gaps, of up to 0.3 eV, and an optical one of 0.75 eV. A zero can also be false where the real crystal has a lower symmetry."}, "values": {"band_gap_eV": 0.0, "band_gap_with_spin_orbit_eV": 0.0}, "structure": {"cell": {"a": 5.483, "b": 10.651, "c": 4.026}, "sites": [["Mg", "4g", 0.1746, 0.1427, 0], ["Pt", "2b", 0, 0, 0.5], ["Pt", "4g", 0.1873, 0.3985, 0], ["Pt", "4h", 0.0638, 0.736, 0.5], ["Si", "2d", 0, 0.5, 0.5]], "relaxed_in": "r²SCAN", "starting_structure": "a calculated one from the Alexandria database"}, "ground_state": {"method": "r²SCAN", "program": "dft", "energy_above_hull_meV_per_atom": 0, "band_gap_eV": 0.0, "band_gap_with_spin_orbit_eV": 0.0, "magnetic_order": "none"}, "notes_on_the_results": {"notes": ["When HSE06 is made self-consistent with spin–orbit coupling, there is still no gap."]}, "run_times": {"this_property": ["HSE06 single point with band energies (16 atoms, 64 k-points, bands at 9 k-points): 82 s on 16 vCPUs (Intel Xeon).", "r²SCAN+SOC single point with band energies (16 atoms, 126 k-points, with a search for the band edges over many further k-points): 40 s on 16 vCPUs (Intel Xeon).", "HSE06+SOC single point with band energies (16 atoms, 64 k-points, bands at 3 k-points): 6.5 min on 32 vCPUs (Intel Xeon).", "Together these used 4.0 vCPU-hours."]}}